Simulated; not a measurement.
{"series": "Ions by the loss of F from TaF5L (L neutral), in the gas", "what_changes": "the ligand L", "about": "These values are gathered from the members' own records, and the series may have further members that aren't given here. A pair of members is compared in the methods that have both. The methods disagree on it if two put it in opposite orders, each by more than any stated margin, and it's otherwise too close to tell if one is within that margin. Signs are counted likewise. A percentage is null where the mean size is within the margin. Agreement between methods doesn't show that they're right.", "quantities": [{"quantity": "the threshold at 0 K of dissociative attachment, with the electron on what is lost, in eV"}, {"quantity": "the threshold at 0 K of dissociative ionisation, in eV", "methods_and_checks": ["A threshold is the least energy that an electron has to bring for the parts at rest, with no barrier or resonance calculated, and a negative one means that the step gives out energy. Single points in PySCF, in a triple-zeta basis with diffuse functions (quadruple zeta for CCSD(T)), on ωB97X-D3(BJ) structures, with a shared spin–orbit shift and, unless the value is vertical, zero-point energy. A member may never have been made. Each ion has the lowest form that any start reached. Other isomers weren't searched for, and may lie lower. The check that follows covers only the members that are marked as within it. On 16 measured thresholds of dissociative ionisation (of halomethanes, three hydrides and three carbonyls), ωB97M-V is off by a mean of 0.25 eV (2.1%), which passes the limit of 3% that was set beforehand, as do its trends."], "members": [{"member": "e⁻ + TaF5(C2H4) → TaF4(C2H4)⁺ + F + 2 e⁻ (L = C2H4, ethylene)", "ωB97M-V": 12.98, "PBE0-D3(BJ)": 12.8, "r²SCAN-D4": 12.98, "B2GP-PLYP-D3(BJ)": 12.96}, {"member": "e⁻ + TaF5(CO) → TaF4(CO)⁺ + F + 2 e⁻ (L = CO, carbonyl)", "ωB97M-V": 13.24, "PBE0-D3(BJ)": 13.07, "r²SCAN-D4": 13.23, "B2GP-PLYP-D3(BJ)": 13.21}, {"member": "e⁻ + TaF5(PH3) → TaF4(PH3)⁺ + F + 2 e⁻ (L = PH3, phosphine)", "ωB97M-V": 12.8, "PBE0-D3(BJ)": 12.6, "r²SCAN-D4": 12.77, "B2GP-PLYP-D3(BJ)": 12.76, "CCSD(T)": 12.82}, {"member": "e⁻ + TaF5(PMe3) → TaF4(PMe3)⁺ + F + 2 e⁻ (L = PMe3, trimethylphosphine)", "ωB97M-V": 12.29, "PBE0-D3(BJ)": 12.04, "r²SCAN-D4": 12.2, "B2GP-PLYP-D3(BJ)": 12.24}, {"member": "e⁻ + TaF5(AsH3) → TaF4(AsH3)⁺ + F + 2 e⁻ (L = AsH3, arsine)", "ωB97M-V": 12.82, "PBE0-D3(BJ)": 12.63, "r²SCAN-D4": 12.81, "B2GP-PLYP-D3(BJ)": 12.79, "CCSD(T)": 12.84}, {"member": "e⁻ + TaF5(NH3) → TaF4(NH3)⁺ + F + 2 e⁻ (L = NH3, ammine)", "ωB97M-V": 12.77, "PBE0-D3(BJ)": 12.59, "r²SCAN-D4": 12.75, "B2GP-PLYP-D3(BJ)": 12.75, "CCSD(T)": 12.82}, {"member": "e⁻ + TaF5(NHMe2) → TaF4(NHMe2)⁺ + F + 2 e⁻ (L = NHMe2, dimethylamine)", "ωB97M-V": 12.55, "PBE0-D3(BJ)": 12.34, "r²SCAN-D4": 12.52, "B2GP-PLYP-D3(BJ)": 12.51}, {"member": "e⁻ + TaF5(NMe3) → TaF4(NMe3)⁺ + F + 2 e⁻ (L = NMe3, trimethylamine)", "ωB97M-V": 12.38, "PBE0-D3(BJ)": 12.17, "r²SCAN-D4": 12.35, "B2GP-PLYP-D3(BJ)": 12.34}, {"member": "e⁻ + TaF5(py) → TaF4(py)⁺ + F + 2 e⁻ (L = py, pyridine)", "ωB97M-V": 12.34, "PBE0-D3(BJ)": 12.13, "r²SCAN-D4": 12.3, "B2GP-PLYP-D3(BJ)": 12.3}, {"member": "e⁻ + TaF5(NCMe) → TaF4(NCMe)⁺ + F + 2 e⁻ (L = NCMe, acetonitrile)", "ωB97M-V": 12.29, "PBE0-D3(BJ)": 12.1, "r²SCAN-D4": 12.25, "B2GP-PLYP-D3(BJ)": 12.29}, {"member": "e⁻ + TaF5(OH2) → TaF4(OH2)⁺ + F + 2 e⁻ (L = OH2, aqua)", "ωB97M-V": 12.85, "PBE0-D3(BJ)": 12.68, "r²SCAN-D4": 12.85, "B2GP-PLYP-D3(BJ)": 12.84, "CCSD(T)": 12.9}, {"member": "e⁻ + TaF5(OMe2) → TaF4(OMe2)⁺ + F + 2 e⁻ (L = OMe2, dimethyl ether)", "ωB97M-V": 12.57, "PBE0-D3(BJ)": 12.38, "r²SCAN-D4": 12.54, "B2GP-PLYP-D3(BJ)": 12.53}, {"member": "e⁻ + TaF5(thf) → TaF4(thf)⁺ + F + 2 e⁻ (L = thf, tetrahydrofuran)", "ωB97M-V": 12.36, "PBE0-D3(BJ)": 12.16, "r²SCAN-D4": 12.31, "B2GP-PLYP-D3(BJ)": 12.32}, {"member": "e⁻ + TaF5(SMe2) → TaF4(SMe2)⁺ + F + 2 e⁻ (L = SMe2, dimethyl sulfide)", "ωB97M-V": 12.6, "PBE0-D3(BJ)": 12.38, "r²SCAN-D4": 12.55, "B2GP-PLYP-D3(BJ)": 12.56}], "agreement": {"margin": 0.05, "all methods": {"on_each_member's_sign": {"agree": 14, "disagree": 0}, "on_each_pair's_order": {"agree": 75, "disagree": 0, "too_close_to_tell": 16}}, "PBE0-D3(BJ) against ωB97M-V": {"on_each_member's_sign": {"agree": 14, "disagree": 0}, "on_each_pair's_order": {"agree": 77, "disagree": 0, "too_close_to_tell": 14}, "mean_difference": -0.198, "mean_absolute_difference_as_percent_of_the_mean_size": 1.6, "mean_absolute_difference_in_changes_between_members_as_percent_of_their_mean_size": 7.2}, "r²SCAN-D4 against ωB97M-V": {"on_each_member's_sign": {"agree": 14, "disagree": 0}, "on_each_pair's_order": {"agree": 77, "disagree": 0, "too_close_to_tell": 14}, "mean_difference": -0.0307, "mean_absolute_difference_as_percent_of_the_mean_size": 0.2, "mean_absolute_difference_in_changes_between_members_as_percent_of_their_mean_size": 7.8}, "B2GP-PLYP-D3(BJ) against ωB97M-V": {"on_each_member's_sign": {"agree": 14, "disagree": 0}, "on_each_pair's_order": {"agree": 75, "disagree": 0, "too_close_to_tell": 16}, "mean_difference": -0.0314, "mean_absolute_difference_as_percent_of_the_mean_size": 0.2, "mean_absolute_difference_in_changes_between_members_as_percent_of_their_mean_size": 4.5}, "CCSD(T) against ωB97M-V": {"on_each_member's_sign": {"agree": 4, "disagree": 0}, "on_each_pair's_order": {"agree": 1, "disagree": 0, "too_close_to_tell": 5}, "mean_difference": 0.035, "mean_absolute_difference_as_percent_of_the_mean_size": 0.3, "mean_absolute_difference_in_changes_between_members_as_percent_of_their_mean_size": null}}}, {"quantity": "the threshold at 0 K of dissociative attachment, with the electron on what remains, in eV"}]}